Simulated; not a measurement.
{"formula": "CuS2O5", "space_group": "C2/c", "property": "effective masses", "method": {"name": "r²SCAN+rVV10 without spin–orbit coupling or phonons, as the bare bands' conductivity masses, averaged over each edge's carriers at 300 K", "program": "The DFT code and BoltzTraP2 26.3.1"}, "notes": ["A carrier's mass is the harmonic mean over directions.", "The distance to the next band is the least at one k-point, among the states within 0.1 eV of the edge.", "The moments are held in their order, which a real crystal may have lost at 300 K. Another order, even of nearly the same energy, can halve or double a heavy mass.", "The remaining notes are on the crystal's structure and ground state.", "r²SCAN binds monovalent Cu in oxides too weakly against divalent Cu and the metal, by about 0.1 eV for each Cu atom in our test against measurement. So it makes Cu₂O unstable against CuO and Cu, though the real one is stable.", "Without a U, the gap in r²SCAN+rVV10 of a compound with moments on an open d shell can be several times too narrow.", "r²SCAN+rVV10 can choose the wrong magnetic order, or give one to a crystal that really has none."], "caution": "Some of these results are doubtful; see the notes after them.", "values": {"electron_mass_mₑ": 12, "electron_masses_by_direction_mₑ": {"at 6° from the normal to the ab plane": 7.1, "at 6° from a": 16, "along b": 19}, "electron_density_of_states_mass_mₑ": 11, "effective_density_of_conduction_states_at_300_K_per_cm3": 9e+20, "distance_to_the_next_conduction_band_of_its_spin_eV": 0.0, "hole_mass_mₑ": 2.7, "hole_masses_by_direction_mₑ": {"at 3° from c": 1.1, "along b": 11, "at 3° from the normal to the bc plane": 12}, "hole_density_of_states_mass_mₑ": 5.6, "effective_density_of_valence_states_at_300_K_per_cm3": 3.3e+20, "distance_to_the_next_valence_band_of_its_spin_eV": 0.0}, "structure": {"cell": {"a": 12.43, "b": 4.637, "c": 8.043, "beta": 111.8}, "sites": [["Cu", "4a", 0, 0, 0], ["S", "8f", 0.1296, 0.4165, 0.3261], ["O", "4e", 0, 0.5991, 0.25], ["O", "8f", 0.1211, 0.2383, 0.4763], ["O", "8f", 0.1217, 0.2245, 0.1729]], "relaxed_in": "r²SCAN+rVV10", "starting_structure": "a calculated one from the Open Quantum Materials Database"}, "ground_state": {"method": "r²SCAN+rVV10", "program": "dft", "energy_above_hull_meV_per_atom": 101, "magnetic_order": "antiferromagnetic"}, "notes_on_the_results": {"notes": ["The gap of these bands, 1.32 eV, is well under HSE06's, 3.12, but HSE06 can overstate the gaps of such compounds, so either may be the nearer.", "The magnetic cell is twice as large as the crystal's primitive cell. That folds the bands, so the next band can be the same one, brought from another wavevector."], "on_the_method": {"known_error": "We have no test on magnets or on bands as narrow as its electrons', whose masses depend strongly on the functional, and whose real carriers often hop as small polarons."}}, "run_times": {"this_property": ["r²SCAN+rVV10 single point with band energies, 6 runs (32 atoms, 96 k-points, spin-polarised): from 19 s (bands at 1 k-point) to 1.7 min (bands at 320 k-points) on 16 vCPUs (AMD EPYC), summing to 6.1 min.", "BoltzTraP2, band interpolation and Boltzmann transport (32 atoms, 8 bands, 507 irreducible k-points): 5 s on 4 vCPUs (Intel Xeon).", "Together these used 98 vCPU-minutes."]}}